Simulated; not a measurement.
{"formula": "La6Ge2AsSe3", "space_group": "C2/m", "property": "Bader charges", "method": {"name": "r²SCAN+rVV10, with Bader's analysis of the density", "program": "our DFT code", "known_error": "In our tests on over 100 crystals, our DFT code's and VASP's mean charges of an element differed by 0.01 e in the median, and by about 0.3 e at most, in perchlorates, where our DFT code's match a calculation with all the electrons."}, "notes": ["Sites are numbered by element in the order of the structure's list, and are given only where an element's atoms differ by 0.05 e or more.", "A Bader charge is not an oxidation state: in a salt it's usually smaller, and in an alloy it also counts how the atoms share the space.", "Our own script averages the atoms' charges, and gives any maximum of the density on a bond between two like atoms of a non-metal or metalloid to those atoms.", "Electrons between the atoms, as in an electride, count as an atom's unless the density has a maximum there."], "values": {"mean_charges_e": {"La": 1.61, "Ge": -1.86, "As": -1.74, "Se": -1.4}, "charges_of_unlike_sites_e": {"La1": 1.61, "La2": 1.59, "La3": 1.64}, "mean_basin_volumes_Å3": {"La": 23.6, "Ge": 36.2, "As": 35.3, "Se": 34.7}}, "structure": {"cell": {"a": 19.026, "b": 4.369, "c": 8.728, "beta": 103.16}, "sites": [["La", "4i", 0.1652, 0, 0.09], ["La", "4i", 0.169, 0, 0.5777], ["La", "4i", 0.4969, 0, 0.754], ["Ge", "4i", 0.3343, 0, 0.6687], ["As", "2a", 0, 0, 0], ["Se", "2c", 0, 0, 0.5], ["Se", "4i", 0.3343, 0, 0.1662]], "relaxed_in": "r²SCAN+rVV10", "starting_structure": "a calculated one from the Alexandria database"}, "ground_state": {"method": "r²SCAN+rVV10", "program": "our DFT code", "energy_above_hull_meV_per_atom": 0, "magnetic_order": "none"}, "run_times": {"this_property": ["Our DFT code, r²SCAN+rVV10 single point with Bader charges (12 atoms, 288 k-points): 25 s on 16 vCPUs (AMD EPYC)."]}}